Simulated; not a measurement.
{"formula": "Mg2CuAu4In", "space_group": "R-3m", "property": "optical response and colour of a metal", "method": {"name": "r²SCAN", "program": "dft", "known_error": "In our tests on 21 metals, its reflectance near 633 nm missed the measured one by 4 percentage points in the median, but by 19 to 28 in copper, TiN and AuAl₂, and in an earlier test by 38 in VN."}, "notes": ["The spectrum is that of independent particles, without local fields or spin–orbit coupling. The free electrons' damping isn't calculated, but taken as 0.1 eV. The transitions between bands are smeared by 0.1 eV, and their lifetimes, which would smooth peaks and dips, are left out.", "A reflectance is a flat surface's at normal incidence, and the colour is that of its mirror reflection in daylight. They and ε are means over polarisations. The film is free-standing and has that mean ε, and the sunlight is AM1.5G. The sphere is far smaller than the wavelength, and a value for a range is a mean over photon energy. The dip is the lowest clear local minimum from 390 to 750 nm, and its place is only rough.", "r²SCAN puts the filled d bands of Au too high, so any transitions from them begin too low, in a true metal by some tenths of an eV.", "The lowest plasmon is taken as the first energy at which ε₁ rises through zero with an ε₂ under 2, or under 5 if that zero is sharp."], "structure": {"cell": {"a": 4.58, "c": 22.745}, "sites": [["Mg", "6c", 0, 0, 0.2523], ["Cu", "3a", 0, 0, 0], ["Au", "6c", 0, 0, 0.118], ["Au", "6c", 0, 0, 0.3707], ["In", "3b", 0, 0, 0.5]], "relaxed_in": "r²SCAN", "starting_structure": "a calculated one from the Alexandria database"}, "values": {"unscreened_plasma_energy_of_free_electrons_eV": 7.68, "least_unscreened_plasma_energy_over_polarisations_eV": 7.49, "polarisation_of_plasmon_and_onset": "none, as they are those of the mean ε", "lowest_plasmon_eV": null, "interband_onset_eV": null, "reflectance_percent": {"450 nm": 76, "550 nm": 79, "633 nm": 73, "650 nm": 73}, "permittivity_at_633_nm": {"ε1": -18, "ε2": 21}, "dip_in_reflectance": {"wavelength_nm": 690, "reflectance_percent": 72}, "interband_ε2": {"0.5 eV": 88, "0.75 eV": 54, "1 eV": 25, "1.25 eV": 19, "1.5 eV": 17, "2 eV": 20, "3 eV": 5.8, "5 eV": 3.6}, "plasmonic_quality_−ε1/ε2_at_633_nm": 0.85, "colour_CIELAB": {"L*": 90, "a*": -3, "b*": 1, "C*": 3}, "sunlight_absorbed_by_an_opaque_piece_percent": 20, "daylight_through_a_10_nm_film_percent": 21, "width_of_hyperbolic_range_eV": 0.0, "absorption_of_a_small_sphere_in_water_um2_per_um3": {"400 to 700 nm": 13, "700 to 1350 nm": 2.8}, "mean_interband_ε2_from_800_to_2500_nm": 36}, "ground_state": {"method": "r²SCAN", "program": "dft", "energy_above_hull_meV_per_atom": 32, "magnetic_order": "none"}, "notes_on_the_results": {"notes": ["The free electrons' plasma energy is 7.68 eV (7.8 across c and 7.5 along c). The mean ε₁ first rises through zero at 7.89 eV, but with an ε₂ of 2.5 that is too damped to count as a plasmon. With such a loss a zero counts only if its width is under a fifth of its energy, and this one's width is more than that energy. The mean ε has no plasmon up to 22 eV.", "The mean ε₂ of the transitions between bands is already over 1 at 0.3 eV, the lowest energy that is looked at, so no onset is given.", "Between 0.5 and 5 eV, a small sphere of it in water absorbs with its most prominent peak at 4.35 eV, where its cross-section for each volume is 127 μm² per μm³ and ε is −2.8 + 3.5i. The sphere's plasmon needs ε₁ near −3.5 and a small ε₂."]}, "run_times": {"this_property": ["r²SCAN single point with independent-particle optics (8 atoms, 500 k-points, 108 bands, k·p interpolation between the k-points): 82 s on 4 vCPUs (AMD EPYC)."]}}